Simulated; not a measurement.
{"material": "Si₀.₈₇₅Ge₀.₀₆₂₅Sn₀.₀₆₂₅/Si on Si(001)", "family": "junctions of silicon, germanium and tin", "design": {"substrate": "Si", "face": "001", "first": "Si0.875Ge0.0625Sn0.0625", "second": "Si"}, "junction": "Si₀.₈₇₅Ge₀.₀₆₂₅Sn₀.₀₆₂₅/Si on Si(001)", "substrate": "Si", "face": "001", "method": "VASP. Each layer is strained to the substrate's lattice and relaxed in r²SCAN+rVV10. Its band edges are HSE06's, plus the shift that spin–orbit coupling gives the valence edge in r²SCAN. A superlattice of the two, relaxed in r²SCAN, lines them up. An alloy's conduction edge is the centre of its lowest unfolded valley. Its valence edge comes from the centre of its cell's three top levels, split again by the standard three-band formula, with its parents' calculated splitting under this strain and the cell's own strength of spin–orbit coupling.", "check_against_measurements": {"summary": "Against 19 measured junctions on (001), the barrier for holes missed by 0.10 eV on average, which passed narrowly. Most were measured by only one laboratory each, 17 have pure silicon as one side, and only three differ in tin, by up to 10%. The four barriers for electrons all join silicon to alloys with at most 35% germanium, so those in germanium-rich or tin alloys are unchecked, as are junctions of germanium with its tin alloys, the (110) face and the gaps.", "properties": {"barrier for holes": {"bar": "met", "least_change_taken_as_resolved": "0.2 eV"}, "barrier for electrons": {"bar": "missed, with only four measured junctions against the six needed, though those were 0.05 eV off on average", "least_change_taken_as_resolved": "0.2 eV"}}}, "limits": "The atoms are at rest and the interfaces abrupt. Each layer is taken as coherent and uniform, whether or not it could be grown so. This method's gaps are mostly too small, by up to about 0.3 eV in cubic III–V compounds, 0.5 in cubic II–VI ones and 0.9 in ZnO, so it can close a narrow gap that is really open. Against the centre of the top levels in cells of 256 atoms, in r²SCAN without spin–orbit coupling, an alloy's valence edge was mostly within 0.04 eV, but up to 0.12 too low in alloys of very unlike anions, whose highest, partly localised level lay up to 0.18 above it. The small cell also mixes the valleys, so the conduction edge can lie 0.3 eV above the cell's lowest level, and is then uncertain by about 0.1.", "definition": "A barrier is the step in energy that a carrier meets in passing from the first layer into the second, as the mean of the superlattice's two interfaces. For electrons it is the second layer's conduction edge less the first's, and for holes the first layer's valence edge less the second's.", "barriers_eV": {"HSE06": {"electrons": 0.002, "holes": 0.265}, "HSE06 with spin–orbit coupling": {"electrons": 0.002, "holes": 0.299}}, "alignment_as_calculated": "of type I, with both carriers in the first layer, though its smaller barrier is near enough to zero for the method's error to change the type", "first_layer": {"material": "Si0.875Ge0.0625Sn0.0625", "cell": "one special quasirandom structure of 32 atoms", "unstrained_a_by_Vegards_law_A": 5.514, "mean_strain_in_plane_percent": -1.49, "strain_along_growth_axis_percent": 0.99, "mean_tensile_stress_in_plane_GPa": -2.5, "mean_bond_lengths_A": {"Ge–Sn": 2.553, "Si–Ge": 2.385, "Si–Si": 2.348, "Si–Sn": 2.519}, "band_gap_eV": {"HSE06": 0.871, "HSE06 with spin–orbit coupling": 0.822}, "HSE06_valleys_above_conduction_edge_eV": {"Δ": [0.0, 0.0, 0.18], "X": [0.1, 0.06, 0.26], "L": [1.0, 1.01, 1.01, 0.97], "Γ": [2.06]}, "splitting_of_top_two_valence_bands_from_its_parents_under_this_strain_eV": 0.072, "small_cells_own_highest_level_above_the_valence_edge_eV": 0.028, "structure_before_relaxing": {"cell_A": [[7.682, 0.0, 0.0], [0.0, 7.682, 0.0], [0.0, 0.0, 11.184]], "symbols": ["Si", "Si", "Si", "Si", "Si", "Si", "Si", "Si", "Si", "Si", "Si", "Si", "Si", "Si", "Si", "Si", "Si", "Si", "Si", "Si", "Si", "Si", "Si", "Ge", "Si", "Sn", "Si", "Si", "Si", "Ge", "Sn", "Si"], "positions_A": [[0.0, 0.0, 0.699], [1.92, 0.0, 2.097], [1.92, 1.92, 3.495], [0.0, 1.92, 4.893], [0.0, 0.0, 6.291], [1.92, 0.0, 7.689], [1.92, 1.92, 9.087], [0.0, 1.92, 10.485], [0.0, 3.841, 0.699], [1.92, 3.841, 2.097], [1.92, 5.762, 3.495], [0.0, 5.762, 4.893], [0.0, 3.841, 6.291], [1.92, 3.841, 7.689], [1.92, 5.762, 9.087], [0.0, 5.762, 10.485], [3.841, 0.0, 0.699], [5.762, 0.0, 2.097], [5.762, 1.92, 3.495], [3.841, 1.92, 4.893], [3.841, 0.0, 6.291], [5.762, 0.0, 7.689], [5.762, 1.92, 9.087], [3.841, 1.92, 10.485], [3.841, 3.841, 0.699], [5.762, 3.841, 2.097], [5.762, 5.762, 3.495], [3.841, 5.762, 4.893], [3.841, 3.841, 6.291], [5.762, 3.841, 7.689], [5.762, 5.762, 9.087], [3.841, 5.762, 10.485]]}, "structure_after_relaxing": {"cell_A": [[7.682, 0.0, 0.0], [0.0, 7.682, 0.0], [0.0, 0.0, 11.137]], "symbols": ["Si", "Si", "Si", "Si", "Si", "Si", "Si", "Si", "Si", "Si", "Si", "Si", "Si", "Si", "Si", "Si", "Si", "Si", "Si", "Si", "Si", "Si", "Si", "Ge", "Si", "Sn", "Si", "Si", "Si", "Ge", "Sn", "Si"], "positions_A": [[0.023, 0.019, 0.733], [1.916, 0.017, 2.121], [1.92, 1.916, 3.475], [0.042, 1.901, 4.87], [0.041, 0.016, 6.259], [1.918, -0.001, 7.655], [1.898, 1.902, 9.0], [0.024, 1.893, 10.41], [0.134, 3.816, 0.621], [1.915, 3.822, 2.114], [1.917, 5.767, 3.476], [0.025, 5.785, 4.893], [0.044, 3.83, 6.214], [1.917, 3.844, 7.653], [1.919, 5.783, 9.028], [0.138, 5.784, 10.52], [3.818, -0.003, 0.755], [5.765, -0.002, 2.107], [5.762, 1.811, 3.581], [3.798, 1.901, 4.869], [3.801, 0.019, 6.263], [5.766, 0.103, 7.55], [5.786, 1.894, 9.033], [3.821, 1.893, 10.411], [3.707, 3.84, 0.645], [5.767, 3.847, 2.091], [5.765, 5.875, 3.587], [3.816, 5.785, 4.893], [3.797, 3.826, 6.219], [5.765, 3.735, 7.55], [5.759, 5.782, 9.076], [3.699, 5.785, 10.522]]}}, "second_layer": {"material": "Si", "cell": "four atoms", "unstrained_a_by_Vegards_law_A": 5.432, "mean_strain_in_plane_percent": 0.0, "strain_along_growth_axis_percent": 0.0, "mean_tensile_stress_in_plane_GPa": 0.0, "mean_bond_lengths_A": {"Si–Si": 2.352}, "band_gap_eV": {"HSE06": 1.138, "HSE06 with spin–orbit coupling": 1.123}, "HSE06_valleys_above_conduction_edge_eV": {"Δ": [-0.0, -0.0, 0.0], "X": [0.15, 0.15, 0.15], "L": [1.1, 1.1, 1.1, 1.1], "Γ": [2.18]}, "r2SCAN_splitting_of_top_two_valence_bands_eV": 0.0, "structure_before_relaxing": {"cell_A": [[3.841, 0.0, 0.0], [0.0, 3.841, 0.0], [0.0, 0.0, 5.432]], "symbols": ["Si", "Si", "Si", "Si"], "positions_A": [[0.0, 0.0, 0.679], [1.92, 0.0, 2.037], [1.92, 1.92, 3.395], [0.0, 1.92, 4.753]]}, "structure_after_relaxing": {"cell_A": [[3.841, 0.0, 0.0], [0.0, 3.841, 0.0], [0.0, 0.0, 5.432]], "symbols": ["Si", "Si", "Si", "Si"], "positions_A": [[0.0, 0.0, 0.679], [1.92, 0.0, 2.037], [1.92, 1.92, 3.395], [0.0, 1.92, 4.753]]}}, "superlattice_before_relaxing": {"cell_A": [[7.682, 0.0, 0.0], [0.0, 7.682, 0.0], [0.0, 0.0, 33.002]], "symbols": ["Si", "Si", "Si", "Si", "Si", "Si", "Si", "Si", "Si", "Si", "Si", "Si", "Si", "Si", "Si", "Si", "Si", "Si", "Si", "Si", "Si", "Si", "Si", "Ge", "Si", "Sn", "Si", "Si", "Si", "Ge", "Sn", "Si", "Si", "Si", "Si", "Si", "Si", "Si", "Si", "Si", "Si", "Si", "Si", "Si", "Si", "Sn", "Si", "Si", "Si", "Si", "Si", "Si", "Si", "Si", "Si", "Si", "Si", "Si", "Si", "Si", "Si", "Si", "Si", "Si", "Si", "Si", "Si", "Si", "Si", "Si", "Si", "Si", "Si", "Si", "Si", "Si", "Si", "Si", "Si", "Si", "Si", "Si", "Si", "Si", "Si", "Si", "Si", "Si", "Si", "Si", "Si", "Si", "Si", "Si", "Si", "Si"], "positions_A": [[0.023, 0.019, 0.733], [1.916, 0.017, 2.121], [1.92, 1.916, 3.475], [0.042, 1.901, 4.87], [0.041, 0.016, 6.259], [1.918, 7.681, 7.655], [1.898, 1.902, 9.0], [0.024, 1.893, 10.41], [0.134, 3.816, 0.621], [1.915, 3.822, 2.114], [1.917, 5.767, 3.476], [0.025, 5.785, 4.893], [0.044, 3.83, 6.214], [1.917, 3.844, 7.653], [1.919, 5.783, 9.028], [0.138, 5.784, 10.52], [3.818, 7.679, 0.755], [5.765, 7.68, 2.107], [5.762, 1.811, 3.581], [3.798, 1.901, 4.869], [3.801, 0.019, 6.263], [5.766, 0.103, 7.55], [5.786, 1.894, 9.033], [3.821, 1.893, 10.411], [3.707, 3.84, 0.645], [5.767, 3.847, 2.091], [5.765, 5.875, 3.587], [3.816, 5.785, 4.893], [3.797, 3.826, 6.219], [5.765, 3.735, 7.55], [5.759, 5.782, 9.076], [3.699, 5.785, 10.522], [0.023, 0.019, 11.87], [1.916, 0.017, 13.258], [1.92, 1.916, 14.612], [0.042, 1.901, 16.007], [0.134, 3.816, 11.758], [1.915, 3.822, 13.251], [1.917, 5.767, 14.613], [0.025, 5.785, 16.03], [3.818, 7.679, 11.892], [5.765, 7.68, 13.244], [5.762, 1.811, 14.718], [3.798, 1.901, 16.006], [3.707, 3.84, 11.782], [5.767, 3.847, 13.228], [5.765, 5.875, 14.724], [3.816, 5.785, 16.03], [0.0, 0.0, 17.385], [1.92, 0.0, 18.743], [1.92, 1.92, 20.101], [0.0, 1.92, 21.459], [0.0, 0.0, 22.817], [1.92, 0.0, 24.175], [1.92, 1.92, 25.533], [0.0, 1.92, 26.891], [0.0, 0.0, 28.249], [1.92, 0.0, 29.607], [1.92, 1.92, 30.965], [0.0, 1.92, 32.323], [0.0, 3.841, 17.385], [1.92, 3.841, 18.743], [1.92, 5.762, 20.101], [0.0, 5.762, 21.459], [0.0, 3.841, 22.817], [1.92, 3.841, 24.175], [1.92, 5.762, 25.533], [0.0, 5.762, 26.891], [0.0, 3.841, 28.249], [1.92, 3.841, 29.607], [1.92, 5.762, 30.965], [0.0, 5.762, 32.323], [3.841, 0.0, 17.385], [5.762, 0.0, 18.743], [5.762, 1.92, 20.101], [3.841, 1.92, 21.459], [3.841, 0.0, 22.817], [5.762, 0.0, 24.175], [5.762, 1.92, 25.533], [3.841, 1.92, 26.891], [3.841, 0.0, 28.249], [5.762, 0.0, 29.607], [5.762, 1.92, 30.965], [3.841, 1.92, 32.323], [3.841, 3.841, 17.385], [5.762, 3.841, 18.743], [5.762, 5.762, 20.101], [3.841, 5.762, 21.459], [3.841, 3.841, 22.817], [5.762, 3.841, 24.175], [5.762, 5.762, 25.533], [3.841, 5.762, 26.891], [3.841, 3.841, 28.249], [5.762, 3.841, 29.607], [5.762, 5.762, 30.965], [3.841, 5.762, 32.323]]}, "superlattice_after_relaxing": {"cell_A": [[7.682, 0.0, 0.0], [0.0, 7.682, 0.0], [0.0, 0.0, 33.002]], "symbols": ["Si", "Si", "Si", "Si", "Si", "Si", "Si", "Si", "Si", "Si", "Si", "Si", "Si", "Si", "Si", "Si", "Si", "Si", "Si", "Si", "Si", "Si", "Si", "Ge", "Si", "Sn", "Si", "Si", "Si", "Ge", "Sn", "Si", "Si", "Si", "Si", "Si", "Si", "Si", "Si", "Si", "Si", "Si", "Si", "Si", "Si", "Sn", "Si", "Si", "Si", "Si", "Si", "Si", "Si", "Si", "Si", "Si", "Si", "Si", "Si", "Si", "Si", "Si", "Si", "Si", "Si", "Si", "Si", "Si", "Si", "Si", "Si", "Si", "Si", "Si", "Si", "Si", "Si", "Si", "Si", "Si", "Si", "Si", "Si", "Si", "Si", "Si", "Si", "Si", "Si", "Si", "Si", "Si", "Si", "Si", "Si", "Si"], "positions_A": [[-0.005, -0.005, 0.736], [1.922, -0.011, 2.086], [1.921, 1.915, 3.426], [0.056, 1.901, 4.856], [0.046, 0.018, 6.253], [1.917, 7.681, 7.655], [1.896, 1.902, 8.998], [0.025, 1.893, 10.408], [0.114, 3.846, 0.623], [1.922, 3.853, 2.085], [1.923, 5.77, 3.477], [0.027, 5.786, 4.89], [0.05, 3.828, 6.207], [1.916, 3.844, 7.653], [1.918, 5.783, 9.028], [0.142, 5.783, 10.524], [3.846, 7.678, 0.735], [5.761, 7.683, 2.127], [5.761, 1.811, 3.596], [3.785, 1.901, 4.858], [3.797, 0.024, 6.262], [5.767, 0.105, 7.545], [5.787, 1.894, 9.03], [3.819, 1.893, 10.408], [3.728, 3.846, 0.622], [5.761, 3.843, 2.108], [5.759, 5.874, 3.597], [3.814, 5.786, 4.901], [3.791, 3.822, 6.216], [5.766, 3.733, 7.543], [5.759, 5.782, 9.076], [3.695, 5.784, 10.526], [0.03, 0.022, 11.871], [1.915, 0.028, 13.276], [1.919, 1.918, 14.658], [0.01, 1.897, 16.033], [0.138, 3.811, 11.76], [1.914, 3.809, 13.262], [1.914, 5.761, 14.607], [0.023, 5.784, 16.021], [3.811, 7.682, 11.895], [5.766, 7.68, 13.231], [5.762, 1.805, 14.706], [3.83, 1.898, 16.031], [3.703, 3.836, 11.785], [5.768, 3.847, 13.224], [5.768, 5.881, 14.712], [3.818, 5.783, 16.01], [0.027, -0.003, 17.409], [1.922, -0.001, 18.782], [1.922, 1.933, 20.107], [-0.004, 1.925, 21.456], [0.0, 0.001, 22.814], [1.92, 0.0, 24.177], [1.92, 1.921, 25.537], [-0.004, 1.925, 26.893], [-0.013, 0.001, 28.241], [1.921, 0.001, 29.566], [1.921, 1.887, 30.95], [0.021, 1.895, 32.333], [-0.005, 3.843, 17.362], [1.921, 3.842, 18.723], [1.921, 5.749, 20.108], [-0.003, 5.757, 21.46], [-0.002, 3.84, 22.82], [1.92, 3.841, 24.177], [1.92, 5.761, 25.537], [-0.004, 5.757, 26.894], [-0.001, 3.841, 28.262], [1.921, 3.841, 29.626], [1.92, 5.796, 30.947], [0.018, 5.788, 32.325], [3.814, -0.005, 17.404], [5.76, -0.005, 18.734], [5.76, 1.922, 20.089], [3.845, 1.925, 21.458], [3.841, 0.0, 22.815], [5.762, 0.0, 24.175], [5.762, 1.924, 25.532], [3.845, 1.925, 26.893], [3.854, 0.001, 28.241], [5.761, 0.002, 29.623], [5.762, 1.92, 30.993], [3.82, 1.896, 32.332], [3.845, 3.845, 17.357], [5.76, 3.845, 18.728], [5.761, 5.76, 20.097], [3.843, 5.757, 21.461], [3.843, 3.841, 22.821], [5.762, 3.841, 24.175], [5.762, 5.758, 25.532], [3.845, 5.757, 26.893], [3.842, 3.841, 28.262], [5.762, 3.84, 29.627], [5.762, 5.763, 30.986], [3.824, 5.788, 32.324]]}, "run_times": ["r²SCAN+rVV10 relaxation of a strained layer in VASP, 2 runs (4 to 32 atoms): 43 to 1,118 s each on 16 vCPUs (AMD EPYC).", "r²SCAN and HSE06 levels of a strained layer in VASP, 2 runs (4 to 32 atoms): 32 to 876 s each on 16 vCPUs (AMD EPYC, Intel Xeon).", "r²SCAN levels of a strained layer, without and with spin–orbit coupling, in VASP, 2 runs (4 to 32 atoms): 29 to 321 s each on 16 vCPUs (AMD EPYC, Intel Xeon).", "r²SCAN relaxation of the superlattice in VASP (96 atoms): 1,420 s on 60 vCPUs (AMD EPYC)."]}